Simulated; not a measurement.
{"formula": "BiMn6O8(PO4)", "space_group": "F-43m", "property": "Bader charges", "method": {"name": "r²SCAN+U (U = 1.7 eV on Mn), with Bader's analysis of the density", "program": "our DFT code", "known_error": "In our tests on over 100 crystals, our DFT code's and VASP's mean charges of an element differed by 0.01 e in the median, and by about 0.3 e at most, in perchlorates, where our DFT code's match a calculation with all the electrons."}, "notes": ["Sites are numbered by element in the order of the structure's list, and are given only where an element's atoms differ by 0.05 e or more.", "A Bader charge is not an oxidation state: in a salt it's usually smaller, and in an alloy it also counts how the atoms share the space.", "Our own script averages the atoms' charges, and gives any maximum of the density on a bond between two like atoms of a non-metal or metalloid to those atoms.", "Electrons between the atoms, as in an electride, count as an atom's unless the density has a maximum there.", "The values leave out spin–orbit coupling.", "The remaining notes are on the crystal's structure and ground state.", "r²SCAN+U can choose the wrong magnetic order, or give one to a crystal that really has none."], "caution": "The crystal's structure or ground state is in some doubt; see the notes after the results.", "structure": {"cell": {"a": 9.706}, "sites": [["Bi", "4a", 0, 0, 0], ["Mn", "24g", 0.0034, 0.25, 0.25], ["P", "4b", 0.5, 0.5, 0.5], ["O", "16e", 0.1432, 0.1432, 0.1432], ["O", "16e", 0.4088, 0.4088, 0.4088], ["O", "16e", 0.8536, 0.8536, 0.8536]], "relaxed_in": "r²SCAN+U (U = 1.7 eV on Mn)", "starting_structure": "a calculated one from the Materials Project"}, "values": {"mean_charges_e": {"Bi": 2.0, "Mn": 1.73, "P": 3.88, "O": -1.36}, "charges_of_unlike_sites_e": {"O1": -1.22, "O2": -1.58, "O3": -1.27}, "mean_basin_volumes_Å3": {"Bi": 16.0, "Mn": 9.4, "P": 2.7, "O": 12.8}}, "ground_state": {"method": "r²SCAN+U", "program": "our DFT code", "energy_above_hull_meV_per_atom": 27, "magnetic_order": "ferromagnetic", "kind_of_order_is_decided_in_this_method": false}, "notes_on_the_results": {"notes": ["The remaining notes are on the crystal's structure and ground state.", "The gap depends on the magnetic order: on the k-points of the final runs in r²SCAN+U, an order with opposed spins at +10.3 meV per Mn has a gap of about 0.4 eV, where the given order has none.", "The crystal comes out as a metal with its U, which suits insulators: a U favours moments, and an order of charges or orbitals that would open a gap can be missed."]}, "run_times": {"this_property": ["Our DFT code, r²SCAN+U single point with Bader charges (20 atoms, 7×7×7 k-mesh, spin-polarised): 29 s on 16 vCPUs (AMD EPYC)."]}}